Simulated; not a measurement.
{"fragment": "CH3N(CH2)CH2CN(CH3)CH3", "formula": "C6H13N2", "face": "Co(0001)", "about": "Part of a network of reactions for the thermal atomic layer deposition of Co on itself. The slab was cut from the crystal at rev-vdW-DF2's lattice (a = 2.478, c = 4.003 Å), and is 6.0 Å thick, with its lowest 50% of atoms held. It's a magnet in rev-vdW-DF2, with up to 1.7 μB on an atom, and the learned potentials that proposed its structures take no spin. In rev-vdW-DF2's tests of this slab with Cl, CO and an adatom, a finer k-mesh than the energies' moved an energy of adsorption by up to 0.02 eV (1.2%), a wider cell (where the site was the same) by 0.01 eV (0.7%), and more held layers by 0.02 eV (0.9%), where the percentages are of those energies' mean size. r²SCAN+rVV10 makes the clean slab a stronger magnet than rev-vdW-DF2 does (1.80 μB an atom against 1.67), and can stand apart on it: counted from CH₄ and H₂, it puts a C atom 0.67 eV higher, against at most 0.13 on the pure metals without spin.", "method": "Plane-wave PAW DFT. rev-vdW-DF2 made the structures and vibrations, from starts that learned potentials proposed, and r²SCAN+rVV10, optB88-vdW and RPBE are single points on those structures. optB88-vdW is close kin to rev-vdW-DF2, so their agreement shows little, and RPBE has no dispersion, so it binds large fragments too weakly. A star marks what is adsorbed. Each fragment is alone in its cell on a clean face, where a film that grows is crowded and rough. Energies are electronic, with no zero-point energy unless they say so. The slab is Co64, with its lowest 32 atoms held, in a cell of 0.85 nm² by 22.5 Å, with a dipole correction. Its k-mesh is 2×2 shifted for structures and 3×3 shifted for energies, which are extrapolated from a Gaussian smearing of 0.2 eV. Each energy had a search for lower electronic states. rev-vdW-DF2's also tested for a magnet, and the other methods have spin only where it found one. Free molecules and solids were relaxed in rev-vdW-DF2 too, in cells and meshes of their own, and each method has one cutoff for them and the slab. Atoms count as bonded within 1.22 times the sum of their covalent radii plus 0.1 Å, and hollows of different stacking aren't told apart. Wavenumbers are with the slab held still, so by the reduced mass the stretch of a bond to one of its atoms is too low, by up to about half where that atom is much the lighter.", "search": "The learned potential PET-MAD relaxed 112 starts, which were made by docking it at random sites. It then tried 96 changes to the lowest. Another learned potential relaxed 144 more starts. DFT relaxed 4 of the proposed structures.", "known_errors": ["Against 9 binding energies of H, O and small molecules on Ru, Rh and Ir, derived from measurements, the mean absolute error was 0.33 eV (29% of the mean size) in rev-vdW-DF2, 0.49 (43%) in r²SCAN+rVV10, 0.33 (29%) in optB88-vdW and 0.29 (25%) in RPBE. In rev-vdW-DF2, all of them were too strong. RPBE's error is mostly that of NH₃ and two alkanes, which it binds too weakly or not at all. In rev-vdW-DF2, 7 differences between them of over 0.2 eV (0.61 on average) were 25% off, and 100% had the right sign. So rev-vdW-DF2 missed our pass mark (0.2 eV and 25%, with differences under 50% off and 85% right in sign). Trends between faces are barely tested. No measured case had a halogen, a precursor or a large ligand, or was on Mo or a compound.", "A random 75 early fragments were searched again, about three times as hard and from another seed. In rev-vdW-DF2 that found a state over 0.1 eV lower (3% of a mean formation energy) in 6 of them, by at most 0.8 eV. The larger ones among them had had about 50 to 65 starts on PET-MAD, where later ones have 112."], "first_starts_that_became_something_else_on_PET-MAD": {"CH3N(CH2)CHCN(CH3)CH3* + H*": 8, "CH3N(C)CH2CN(CH3)CH3* + 2 H*": 4, "CH3N(CH)CH2CN(CH3)CH3* + H*": 3}, "formation_energy_eV": {"reaction": "6 CH4(g) + 2 NH3(g) → CH3N(CH2)CH2CN(CH3)CH3* + 8.5 H2(g)", "rev-vdW-DF2": 5.4, "r²SCAN+rVV10": 6.25, "optB88-vdW": 5.43, "RPBE": 9.06, "range": "3.66 eV, 56% of their mean size (0.85 eV without RPBE)", "signs": "agree"}, "in_rev-vdW-DF2": {"bonded": "C to 3 Co; N to 1 Co (×2); C to 2 Co", "bonds_to_the_slab_Å": {"C1–Co(s)": [2.11, 2.22, 2.23], "N4–Co(s)": [2.01], "C12–Co(s)": [1.93, 1.96], "N13–Co(s)": [2.07]}, "own_bonds_Å": {"C1–N4": 1.47, "N4–C5": 1.47, "N4–C9": 1.48, "C9–C12": 1.52, "C12–N13": 1.49, "N13–C14": 1.48, "N13–C18": 1.48}, "bader_charge_e": -0.66, "bader_charges_e": {"C1": -0.04, "N4": -0.96, "C5": 0.3, "C9": 0.31, "C12": -0.08, "N13": -0.94, "C14": 0.28, "C18": 0.29}, "work_function_eV": {"clean": 5.21, "with_it": 3.35}, "d_band_centre_of_the_bonded_atoms_when_clean_eV": -1.39, "moment_of_the_cell_μB": {"clean": 106.89, "with_it": 104.4}, "largest_move_of_a_slab_atom_Å": 0.11, "wavenumbers_cm-1": "96 106 111 138 171 191 201 250 252 277 280 296 299 345 428 439 454 463 512 532 565 777 824 892 918 958 986 1000 1037 1065 1069 1106 1120 1129 1137 1195 1220 1242 1305 1311 1363 1387 1389 1407 1413 1424 1425 1427 1432 1441 2748 2808 2839 2872 2875 2878 2921 2944 2951 2953 2995 2997 3008", "poses_and_their_eV_above_it_on_the_structures_mesh": [["C to 3 Co; N to 1 Co (×2); C to 2 Co", 0.0], ["C to 2 Co; H to 1 Co; N to 1 Co (×2); C to 3 Co", 0.02], ["C to 3 Co; N to 1 Co (×2); C to 2 Co", 0.04], ["C to 1 Co; N to 1 Co (×2); C to 2 Co", 0.06]], "structure_Å": "C1 0.00 0.00 1.70; H2 -0.93 0.48 2.10; H3 0.05 -1.03 2.12; N4 1.17 0.80 2.08; C5 0.84 1.97 2.91; H6 0.58 1.65 3.94; H7 1.70 2.65 2.93; H8 -0.01 2.50 2.47; C9 2.33 0.05 2.62; H10 1.96 -0.79 3.23; H11 2.86 0.74 3.30; C12 3.29 -0.41 1.53; N13 4.50 -1.09 2.09; C14 4.23 -2.32 2.87; H15 3.49 -2.93 2.33; H16 5.16 -2.88 2.97; H17 3.84 -2.07 3.87; C18 5.38 -0.21 2.89; H19 5.52 0.75 2.37; H20 4.96 -0.03 3.89; H21 6.36 -0.71 3.00; Co(s) 0.02 -1.32 0.05; Co(s) -1.24 0.80 0.04; Co(s) 1.24 0.89 0.07; Co(s) 2.51 -1.34 0.02; Co(s) 3.72 0.82 0.07; Co(s) 5.01 -1.34 0.10"}, "run_times": ["a search for a fragment's poses with the learned potential PET-MAD (85 atoms): 693 s on 16 vCPUs (AMD EPYC).", "relaxations with a learned potential, and not DFT (85 atoms): 33 s on one shared H100.", "rev-vdW-DF2 relaxation of a slab, 5 runs (64 to 85 atoms): 82 to 313 s each on 16 vCPUs (AMD EPYC, Intel Xeon).", "rev-vdW-DF2 single point on a slab, with a search for lower electronic states, 3 runs (64 to 85 atoms): 138 to 388 s each on 16 vCPUs (Intel Xeon).", "r²SCAN+rVV10 single point on a slab, with a search for lower electronic states, 2 runs (64 to 85 atoms): 241 to 432 s each on 16 vCPUs (AMD EPYC).", "optB88-vdW single point on a slab, with a search for lower electronic states, 2 runs (64 to 85 atoms): 149 to 277 s each on 16 vCPUs (AMD EPYC, Intel Xeon).", "RPBE single point on a slab, with a search for lower electronic states, 2 runs (64 to 85 atoms): 124 to 401 s each on 16 vCPUs (AMD EPYC, Intel Xeon).", "rev-vdW-DF2 force constants of an adsorbate by finite differences in the DFT code, 4 runs (85 atoms): 594 to 1,251 s each on 16 vCPUs (AMD EPYC, Intel Xeon)."]}